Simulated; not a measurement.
{"formula": "Ca2NiRh2", "space_group": "Immm", "property": "magnetic moments under pressure", "method": {"name": "r²SCAN, from cells of slightly less and more volume with the shape and atoms relaxed, at 0 K", "program": "dft", "known_error": "In our tests of r²SCAN on three strongly magnetic metals, the net moment's fall with pressure was within 12% of the measured one in two of them, but three times too small in YFe₂, and in 29 crystals whose d ln m/d ln V was 1 or more, another meta-GGA found no magnetic order in half, and typically differed by a factor of two in the rest."}, "caution": "The crystal's structure or ground state is in some doubt; see the notes after the results.", "values": {"log_moment_slope_with_log_volume": 3.41, "hydrostatic_bulk_modulus_GPa": 85.9}, "structure": {"cell": {"a": 4.267, "b": 5.11, "c": 8.901}, "sites": [["Ca", "4i", 0, 0, 0.3023], ["Ni", "2b", 0, 0.5, 0.5], ["Rh", "4g", 0, 0.254, 0]], "relaxed_in": "r²SCAN", "starting_structure": "a calculated one from the Alexandria database"}, "ground_state": {"method": "r²SCAN", "program": "dft", "energy_above_hull_meV_per_atom": 60, "magnetic_order": "antiferromagnetic", "kind_of_order_is_decided_in_this_method": false}, "notes_on_the_results": {"notes": ["With 2% less and more volume (steps of 0.02 in ln V), and the shape and atoms relaxed, in the same magnetic order, the pressure changes by +1.79 and −1.65 GPa, which is a bulk modulus of 85.9 GPa. Each 1% of volume changes a by 0.34%, b by 0.14% and c by 0.52%.", "The integral of the spin density's size, which is 0.17 μB per atom, changes by −6.85% when squeezed and by +6.77% when stretched, so d ln m/d ln V is 3.41.", "The remaining notes are on the crystal's structure and ground state.", "The magnetic order is undecided, since the lowest states are too close to rank with confidence. DFT often gives a metal weak moments that the real one lacks, so this one's may not be real.", "The ground state leaves out spin–orbit coupling, which is strong on Rh, and can change or remove the moments, and with them the order and any gap."]}, "run_times": {"this_property": ["r²SCAN relaxation in a fixed cell, 7 runs (10 atoms, 480 k-points, spin-polarised): from 29 s (2 steps) to 90 s (3 steps) on 16 vCPUs, summing to 5.9 min."]}}